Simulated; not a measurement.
{"material": "amorphous Hf₈₉Al₁₁ oxynitride with 5% N", "family": "amorphous high-κ oxides", "design": {"base": "Hf", "second": "Al", "second_percent": 11, "third": null, "third_percent": 0, "fourth": null, "fourth_percent": 0, "nitrogen": 5}, "nominal_atomic_percent": {"Al": 3.8, "Hf": 30.72, "N": 3.27, "O": 62.21}, "method": "One cell of this glass, which learned potentials quenched from the melt and DFT then relaxed. One cell's values scatter about the glass's. Springs kept the hot anions from pairing. So fast a quench leaves more disorder than a real glass has, and the composition may really crystallise or unmix. VASP then calculated the cells in r²SCAN+rVV10 at one k-point, without spin. A learned potential proposes how the ions follow a strain or a field, and directions in which it slides are pinned. That can leave one cell's modulus a fifth too high. The moduli are Voigt's averages, an upper bound. Neighbours are counted within 1.32 times the cation's usual distance to its three nearest anions, and their means are over the cations. The mean bond length averages each kind of bond's median. The formation energy is from the elements' crystals and molecules, with no correction. The electrons' responses are plain r²SCAN's. The spectrum is of independent electrons on a finer mesh, with the empty bands raised by HSE06's shift. Tauc's line is fitted where α is 30,000 to 200,000 per cm, and no gap is given where it ends well below the cells' lowest transitions. The index is at 633 nm, from ε∞ in a finite field, with that spectrum's dispersion.", "check_against_measurements": {"summary": "Against measurements on dense films and bulk glasses of oxides and oxynitrides, this method's mean error, and its root-mean-square error in a change, were: density 1% low and 5% (45 cases); Young's modulus 18% low and 21% (29 cases); index 1% high and 3% (34 cases); dielectric constant κ 3% low and 37% (76 cases); Tauc gap 13% low and 23% (31 cases, and 1 with no value). Over amorphous materials of all sorts, they were 1% high and 2% for 50 bond lengths, and 1% high and 13% for 53 coordination numbers. No formation energy or thermal conductivity was compared.", "properties": {"density": {"bar": "met", "least_change_taken_as_resolved": "12%"}, "Young's modulus": {"bar": "missed, with an error in a change of 21% (23% among films), against a bar of 11% and 64% for predicting no change", "least_change_taken_as_resolved": "26%"}, "refractive index": {"bar": "missed, with an error in a change of 4.1% among films, against a bar of 3.5% and 19% for predicting no change", "least_change_taken_as_resolved": "7%"}, "dielectric constant κ": {"bar": "missed, with an error in a change of 37% (45% among films), against a bar of 15% and 90% for predicting no change", "least_change_taken_as_resolved": "57%"}, "Tauc gap": {"bar": "missed, with an error in a change of 23%, against a bar of 9% and 39% for predicting no change", "least_change_taken_as_resolved": "26%"}, "mean bond length": {"bar": "missed, with an error in a change of 2.7% among films, against a bar of 2% and 22% for predicting no change", "least_change_taken_as_resolved": "4%"}, "mean coordination number": {"bar": "missed, with an error in a change of 13% (15% among films), against a bar of 10% and 69% for predicting no change", "least_change_taken_as_resolved": "17%"}}}, "atoms_in_the_cell": {"Al": 3, "Hf": 31, "N": 3, "O": 62}, "density_g_per_cm3": 9.135, "youngs_modulus_gpa": 170.555, "mean_coordination": 6.235, "mean_bond_length_angstrom": 2.089, "formation_energy_ev_per_atom": -3.61, "bulk_modulus_gpa": 139.504, "shear_modulus_gpa": 65.789, "failures": [], "structure_from_the_learned_potential": {"cubic_cell_side_angstrom": 10.677, "positions_angstrom": {"Al": [[8.202, 6.735, 2.329], [3.574, 2.662, 2.967], [9.306, 9.469, 0.234]], "Hf": [[7.418, 4.796, 0.418], [3.806, 5.263, 9.984], [6.628, 5.619, 7.514], [5.773, 0.874, 4.201], [5.537, 7.892, 1.626], [6.194, 4.488, 3.885], [7.01, 1.789, 1.417], [3.088, 0.82, 6.113], [1.98, 2.942, 8.181], [6.757, 10.345, 9.616], [0.698, 0.646, 2.74], [7.562, 2.288, 6.781], [6.566, 9.301, 6.34], [10.346, 0.226, 6.035], [9.237, 8.171, 7.871], [1.563, 8.029, 6.383], [1.114, 3.526, 5.02], [2.668, 5.664, 2.988], [4.067, 8.336, 9.251], [9.675, 1.722, 10.191], [4.052, 0.195, 1.092], [1.635, 3.149, 0.686], [9.753, 4.541, 8.368], [0.598, 6.325, 10.542], [0.468, 8.204, 2.551], [8.35, 9.636, 3.313], [3.398, 8.864, 4.109], [9.236, 6.015, 5.12], [1.485, 10.433, 8.933], [3.626, 5.719, 6.483], [5.086, 2.557, 8.977]], "N": [[7.467, 0.705, 3.04], [8.17, 0.406, 0.204], [0.464, 4.216, 9.946]], "O": [[10.158, 6.588, 8.822], [3.556, 4.317, 8.116], [1.088, 6.411, 1.915], [7.858, 5.274, 9.123], [7.525, 7.419, 6.952], [8.236, 2.99, 0.21], [4.726, 9.745, 2.645], [0.515, 3.925, 7.051], [9.267, 1.804, 5.888], [2.723, 9.076, 7.915], [6.884, 8.878, 4.441], [4.039, 7.227, 2.88], [7.673, 5.885, 3.899], [10.391, 4.735, 4.343], [2.781, 4.878, 1.002], [5.357, 9.348, 0.122], [10.502, 8.094, 0.503], [4.723, 6.969, 0.067], [8.439, 4.794, 6.582], [4.64, 10.109, 5.385], [2.643, 2.824, 6.219], [10.402, 10.408, 9.837], [7.619, 8.437, 1.781], [10.188, 10.036, 4.247], [1.92, 3.546, 2.954], [10.67, 1.984, 1.382], [6.676, 1.286, 8.413], [6.472, 2.794, 4.888], [8.567, 9.822, 6.756], [0.268, 9.33, 7.528], [4.35, 4.303, 3.139], [6.173, 3.604, 7.612], [4.844, 6.517, 8.21], [1.238, 0.998, 7.262], [9.982, 9.974, 1.904], [7.023, 3.665, 2.214], [2.574, 1.471, 1.784], [10.252, 7.36, 6.169], [3.232, 3.033, 10.071], [1.97, 6.39, 7.288], [1.959, 9.699, 2.589], [2.026, 9.903, 5.382], [3.792, 1.597, 4.374], [8.22, 8.818, 9.528], [1.177, 1.708, 9.704], [5.459, 1.195, 10.599], [9.442, 7.54, 3.415], [5.567, 5.422, 5.715], [6.69, 0.622, 6.0], [5.56, 4.224, 10.224], [9.027, 5.824, 1.056], [0.864, 1.54, 4.529], [2.494, 5.085, 4.917], [3.694, 1.366, 8.03], [5.062, 1.768, 2.296], [2.39, 6.876, 9.831], [6.521, 6.155, 1.756], [5.598, 9.246, 8.178], [9.093, 2.591, 8.413], [3.661, 7.629, 5.71], [2.919, 9.942, 10.344], [1.663, 7.583, 4.151]]}}, "structure_relaxed_by_dft": {"cubic_cell_side_angstrom": 10.652, "positions_angstrom": {"Al": [[8.197, 6.724, 2.312], [3.571, 2.658, 2.968], [9.261, 9.45, 0.234]], "Hf": [[7.413, 4.79, 0.408], [3.79, 5.251, 9.97], [6.606, 5.605, 7.495], [5.753, 0.827, 4.175], [5.534, 7.881, 1.634], [6.18, 4.472, 3.885], [6.997, 1.804, 1.409], [3.069, 0.822, 6.102], [1.966, 2.934, 8.176], [6.725, 10.322, 9.59], [0.699, 0.648, 2.734], [7.54, 2.273, 6.738], [6.534, 9.271, 6.319], [10.347, 0.213, 6.015], [9.21, 8.154, 7.842], [1.563, 7.996, 6.376], [1.093, 3.508, 5.016], [2.652, 5.661, 2.991], [4.047, 8.313, 9.247], [9.658, 1.715, 10.169], [4.041, 0.196, 1.099], [1.634, 3.145, 0.698], [9.722, 4.524, 8.327], [0.564, 6.313, 10.52], [0.474, 8.201, 2.541], [8.34, 9.618, 3.31], [3.392, 8.84, 4.113], [9.212, 6.017, 5.089], [1.477, 10.403, 8.922], [3.609, 5.675, 6.469], [5.074, 2.559, 8.955]], "N": [[7.466, 0.721, 3.033], [8.143, 0.406, 0.211], [0.47, 4.198, 9.904]], "O": [[10.12, 6.568, 8.788], [3.56, 4.285, 8.104], [1.086, 6.402, 1.904], [7.836, 5.26, 9.093], [7.504, 7.399, 6.91], [8.237, 2.994, 0.204], [4.723, 9.745, 2.665], [0.505, 3.904, 7.022], [9.261, 1.795, 5.859], [2.717, 9.049, 7.899], [6.809, 8.896, 4.391], [4.04, 7.209, 2.887], [7.642, 5.888, 3.877], [10.369, 4.739, 4.309], [2.782, 4.86, 1.021], [5.338, 9.331, 0.14], [10.478, 8.094, 0.494], [4.704, 6.956, 0.087], [8.419, 4.792, 6.553], [4.606, 10.071, 5.403], [2.639, 2.829, 6.203], [10.36, 10.382, 9.805], [7.628, 8.428, 1.756], [10.181, 10.002, 4.221], [1.913, 3.53, 2.962], [10.641, 1.985, 1.385], [6.661, 1.277, 8.384], [6.469, 2.782, 4.873], [8.545, 9.793, 6.702], [0.267, 9.305, 7.519], [4.337, 4.293, 3.149], [6.163, 3.593, 7.583], [4.826, 6.485, 8.208], [1.232, 1.001, 7.259], [9.964, 9.96, 1.891], [7.014, 3.676, 2.208], [2.566, 1.469, 1.783], [10.231, 7.35, 6.145], [3.233, 3.026, 10.058], [1.961, 6.354, 7.289], [1.973, 9.68, 2.585], [2.002, 9.873, 5.381], [3.791, 1.581, 4.361], [8.193, 8.801, 9.493], [1.196, 1.69, 9.7], [5.439, 1.189, 10.566], [9.421, 7.529, 3.409], [5.549, 5.402, 5.703], [6.662, 0.611, 5.979], [5.554, 4.218, 10.205], [9.039, 5.826, 1.032], [0.894, 1.51, 4.539], [2.461, 5.075, 4.913], [3.677, 1.369, 8.014], [5.054, 1.768, 2.286], [2.379, 6.858, 9.817], [6.525, 6.155, 1.726], [5.587, 9.207, 8.161], [9.071, 2.576, 8.388], [3.645, 7.587, 5.703], [2.912, 9.91, 10.327], [1.663, 7.558, 4.136]]}}, "run_times": ["melt and quench on the learned potential PET-MAD-S 1.6 (with VASP's single points, to correct its pressure), 6 runs (99 to 101 atoms): 5,565 to 7,073 s each on 4 vCPUs (AMD EPYC).", "r²SCAN+rVV10 relaxation in VASP, 6 runs (99 to 101 atoms): 239 to 657 s each on 16 vCPUs (AMD EPYC, Intel Xeon).", "r²SCAN response to a field in VASP, 4 runs (99 to 101 atoms): 808 to 1,620 s each on 16 vCPUs (AMD EPYC, Intel Xeon).", "r²SCAN+rVV10 force constants in VASP, 4 runs (99 to 101 atoms): 675 to 919 s each on 16 vCPUs (AMD EPYC).", "r²SCAN+rVV10 elastic constants in VASP, 6 runs (99 to 101 atoms): 768 to 1,362 s each on 16 vCPUs (AMD EPYC).", "HSE06 levels in VASP, 4 runs (99 to 101 atoms): 168 to 350 s each on 16 vCPUs (AMD EPYC, Intel Xeon).", "r²SCAN optical spectrum in VASP, 4 runs (99 to 101 atoms): 469 to 794 s each on 16 vCPUs (AMD EPYC)."]}